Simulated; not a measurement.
{"formula": "FeSnF4", "space_group": "P2_1/c", "property": "electric field gradients and quadrupole couplings", "method": {"name": "r²SCAN+U (U = 2.5 eV on Fe)", "program": "dft", "known_error": "In our tests on 74 crystals, none a known magnet or with a U, 83 quadrupole couplings lay typically 10% from the measured ones, but small ones can be far off, and in four salts with nearly degenerate d orbitals Fe's Mössbauer splittings were mostly 1.6 to 3 times too large."}, "notes": ["The gradients are for atoms at rest. Vzz is the tensor's principal value of largest size. A site's number counts its element's sites in the structure's order.", "Spin–orbit coupling is left out, which can move the gradients at and beside Sn. In our tests it moved some heavy elements' by next to nothing, and Bi's in Bi₂Se₃ by over half.", "The gradients are those of the magnetic state, whose order, uneven filling of the orbitals or slight distortion can give a site a gradient or an asymmetry that the structure's symmetry forbids. Where it makes a site's atoms differ, the largest is given.", "The remaining notes are on the crystal's structure and ground state.", "In our tests on five chlorides and bromides, the gap in r²SCAN with a U was up to 1.5 eV too narrow. We have tested no fluoride, whose gap may be several eV too narrow.", "r²SCAN+U can choose the wrong magnetic order, or give one to a crystal that really has none."], "caution": "The crystal's structure or ground state is in some doubt; see the notes after the results.", "structure": {"cell": {"a": 5.449, "b": 5.648, "c": 5.479, "beta": 92.49}, "sites": [["Fe", "2a", 0, 0, 0], ["Sn", "2d", 0.5, 0, 0.5], ["F", "4e", 0.1512, 0.1925, 0.7052], ["F", "4e", 0.3171, 0.6431, 0.6147]], "relaxed_in": "r²SCAN+U (U = 2.5 eV on Fe)", "starting_structure": "a calculated one from the Alexandria database"}, "values": {"sites": {"Fe": {"Vzz_1e21_V_per_m2": 15.0, "asymmetry": 0.58}, "Sn": {"Vzz_1e21_V_per_m2": 5.43, "asymmetry": 0.74}, "F1": {"Vzz_1e21_V_per_m2": -4.4, "asymmetry": 0.66, "Vzz_axis": "at 88° to its shortest bond (to Fe)"}, "F2": {"Vzz_1e21_V_per_m2": -5.35, "asymmetry": 0.71, "Vzz_axis": "at 86° to its shortest bond (to Fe)"}}}, "ground_state": {"method": "r²SCAN+U", "program": "dft", "energy_above_hull_meV_per_atom": 102, "magnetic_order": "antiferromagnetic"}, "notes_on_the_results": {"notes": ["By Löwdin's projections, F1's p orbital along the axis of Vzz holds 1.94 electrons, and the two across it 1.88 each on average; F2's p orbital along the axis of Vzz holds 1.95 electrons, and the two across it 1.86 each on average. These counts move charge from anions to cations, so they compare only between sites with like neighbours, and to about 0.03 electron. In our tests an imbalance of under 0.2 electron followed the gradient poorly.", "The remaining notes are on the crystal's structure and ground state.", "Another structure of this formula, one from Alexandria in space group P-1, lies 84 meV per atom below the crystal.", "The electrons with a U may settle in several states, and this is the lowest that a search found in this cell."]}, "run_times": {"this_property": ["r²SCAN+U single point with electric field gradients (12 atoms, 250 k-points, spin-polarised): 14 s on 16 vCPUs (AMD EPYC).", "r²SCAN+U single point (12 atoms, 250 k-points, spin-polarised): 39 s on 16 vCPUs (Intel Xeon).", "Together these used 14 vCPU-minutes."]}}